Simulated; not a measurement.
{"formula": "Nd4Cu2O7", "space_group": "C2/m", "property": "electric field gradients and quadrupole couplings", "method": {"name": "r²SCAN", "program": "our DFT code", "known_error": "In our tests on 74 crystals, 83 quadrupole couplings of various elements lay typically 10% from the measured ones, and within 25% four times in five, though small ones can be far off."}, "notes": ["The gradients are for atoms at rest. Vzz is the tensor's principal value of largest size. A coupling is the size of eQVzz/h, for the isotope's tabulated quadrupole moment Q (Stone, IAEA, INDC(NDS)-0833, 2021). A site's number counts its element's sites in the structure's order.", "Any hyperfine field from the 4f moments of Nd is left out.", "The remaining notes are on the crystal's structure and ground state.", "Nd is calculated as trivalent, with its 4f electrons held in the core, so their moment and levels are left out. Its PAW file is pslibrary's, regenerated with an added f projector that was set by agreement with VASP.", "r²SCAN binds monovalent Cu in oxides too weakly against divalent Cu and the metal, by about 0.1 eV for each Cu atom in our test against measurement. So it makes Cu₂O unstable against CuO and Cu, though the real one is stable.", "r²SCAN puts Cu's and Ag's filled d levels too high, so such a compound's gap is typically 0.8 to 1.5 eV too narrow, and can close."], "caution": "Some of these results are doubtful; see the notes after them.", "structure": {"cell": {"a": 12.765, "b": 3.772, "c": 8.484, "beta": 109.48}, "sites": [["Nd", "4i", 0.3421, 0, 0.6812], ["Nd", "4i", 0.3573, 0, 0.1667], ["Cu", "2a", 0, 0, 0], ["Cu", "2c", 0, 0, 0.5], ["O", "2b", 0, 0.5, 0], ["O", "4i", 0.0093, 0, 0.292], ["O", "4i", 0.2534, 0, 0.8805], ["O", "4i", 0.2747, 0, 0.3846]], "relaxed_in": "r²SCAN", "starting_structure": "a calculated one from the Materials Project"}, "values": {"sites": {"Nd1": {"Vzz_1e21_V_per_m2": null}, "Nd2": {"Vzz_1e21_V_per_m2": null}, "Cu1": {"Vzz_1e21_V_per_m2": 13.0, "asymmetry": 0.38, "Vzz_axis": "at 90° to its shortest bond (to O)", "isotope": "63Cu", "quadrupole_coupling_size_MHz": 69.0, "highest_NQR_line_MHz": 35.3}, "Cu2": {"Vzz_1e21_V_per_m2": -10.4, "asymmetry": 0.34, "Vzz_axis": "along c (towards a neighbouring O)", "isotope": "63Cu", "quadrupole_coupling_size_MHz": 55.1, "highest_NQR_line_MHz": 28.1}, "O1": {"Vzz_1e21_V_per_m2": 8.48, "asymmetry": 0.05, "isotope": "17O", "quadrupole_coupling_size_MHz": 5.25, "highest_NQR_line_MHz": 1.57}, "O2": {"Vzz_1e21_V_per_m2": 4.78, "asymmetry": 0.44, "isotope": "17O", "quadrupole_coupling_size_MHz": 2.96, "highest_NQR_line_MHz": 0.857}, "O3": {"Vzz_1e21_V_per_m2": 0.46, "asymmetry": 0.35, "isotope": "17O", "quadrupole_coupling_size_MHz": 0.287, "highest_NQR_line_MHz": 0.084}, "O4": {"Vzz_1e21_V_per_m2": 1.42, "asymmetry": 0.06, "isotope": "17O", "quadrupole_coupling_size_MHz": 0.879, "highest_NQR_line_MHz": 0.264}}}, "ground_state": {"method": "r²SCAN", "program": "our DFT code", "energy_above_hull_meV_per_atom": 38, "magnetic_order_without_4f_moments": "none"}, "notes_on_the_results": {"notes": ["In 10²¹ V/m², Vzz comes out as +4.55 (asymmetry 0.35) at Nd1 and +4.35 (asymmetry 0.96) at Nd2. That isn't given as a value, since the 4f electrons are frozen as a round shell, which leaves out their own gradient.", "By Löwdin's projections, Cu1's d orbitals hold 9.68 electrons, and dxy + dx²−y² − (dxz + dyz)/2 − dz² is −0.03, with z along the axis of Vzz; Cu2's d orbitals hold 9.61 electrons, and dxy + dx²−y² − (dxz + dyz)/2 − dz² is +0.32, with z along the axis of Vzz. These counts move charge from anions to cations, so they compare only between sites with like neighbours, and to about 0.03 electron. A positive imbalance makes Vzz more positive, but uneven p orbitals, which aren't counted, often outweigh it.", "Where the asymmetry is near 1, Vzz's sign and axis say little."]}, "run_times": {"this_property": ["Our DFT code, r²SCAN single point with electric field gradients (13 atoms, 225 k-points): 22 s on 4 vCPUs (AMD EPYC).", "Our DFT code, r²SCAN single point (13 atoms, 225 k-points): 28 s on 4 vCPUs (AMD EPYC).", "Together these used 3.3 vCPU-minutes."]}}